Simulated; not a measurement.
{"formula": "SrRh2(SeO3)4", "space_group": "P2/m", "property": "Seebeck coefficient against doping and temperature", "of": {"carriers": "holes"}, "method": {"name": "Boltzmann equation at a constant relaxation time, on HSE06's bands with spin–orbit coupling, as our own script fitted them to its levels and r²SCAN's", "program": "The DFT code and BoltzTraP2 26.3.1", "known_error": "In our only tests with gaps over 1 eV in r²SCAN, on three oxides and TiCoSb, whose gaps reach 2.2 eV, it fell short of all 14 measured coefficients, typically by a third."}, "notes": ["BoltzTraP2 interpolated the bands from 269 k-points that symmetry leaves distinct, and misses further points near the edges by about 1 meV.", "Each mass is that of one parabolic band with as many holes and the same conductivity or Seebeck coefficient.", "While one sign of carrier conducts, the coefficient depends on how the relaxation time changes with energy, and not on its length. The second set of values has scattering in proportion to the density of states, which in doped crystals missed measurements by more, nearly always falling short, and sometimes had the wrong sign.", "The highest power factor is sought among the dopings of 10¹⁷ to 10²¹ per cm³ that give the coefficient the carriers' own sign, and leave the Fermi level within 0.5 eV of the gap.", "Doping only moves the Fermi level in the static crystal's bands, which is crude at 10²¹ per cm³. Phonon drag and polarons are left out, and whether the crystal can be so doped or so heated isn't calculated.", "The remaining notes are on the crystal's structure and ground state.", "In our tests on compounds of Rh, Ir, Pd, Pt or Au with oxygen or a halogen, the gap in r²SCAN was typically 30 to 50% narrower than HSE06's, which may itself be too wide."], "caution": "Some of these results are doubtful; see the notes after them.", "structure": {"cell": {"a": 7.026, "b": 5.383, "c": 7.021, "beta": 91.63}, "sites": [["Sr", "1a", 0, 0, 0], ["Rh", "1c", 0, 0, 0.5], ["Rh", "1e", 0.5, 0.5, 0], ["Se", "2m", 0.4176, 0, 0.7746], ["Se", "2n", 0.213, 0.5, 0.3995], ["O", "2m", 0.2829, 0, 0.5702], ["O", "2n", 0.4144, 0.5, 0.2734], ["O", "4o", 0.0785, 0.2587, 0.3026], ["O", "4o", 0.314, 0.2335, 0.9071]], "relaxed_in": "r²SCAN", "starting_structure": "a guess, made by putting other elements into another crystal's structure, and relaxing or resizing it with learned potentials"}, "values": {"net_doping_per_cm3": [1e+18, 1e+19, 1e+20, 1e+21], "seebeck_coefficient_microvolt_per_K": {"300 K": [687, 489, 293, 107], "600 K": [744, 546, 347, 147], "900 K": [774, 575, 377, 178]}, "seebeck_coefficient_with_scattering_by_density_of_states_microvolt_per_K": {"300 K": [642, 444, 257, 122], "600 K": [736, 538, 341, 147], "900 K": [761, 563, 364, 162]}, "seebeck_coefficient_by_axis_microvolt_per_K": {"best conducting": {"300 K": [699, 500, 304, 113], "600 K": [747, 549, 350, 146], "900 K": [769, 571, 372, 169]}, "second": {"300 K": [612, 413, 216, 32], "600 K": [708, 510, 315, 166], "900 K": [808, 610, 415, 251]}, "third": {"300 K": [622, 424, 226, 13], "600 K": [723, 525, 329, 179], "900 K": [833, 635, 440, 269]}}, "conductivity_over_relaxation_time_1e18_per_ohm_m_s": {"300 K": [0.0079, 0.079, 0.78, 7.0], "600 K": [0.0068, 0.068, 0.67, 6.2], "900 K": [0.0059, 0.059, 0.59, 5.5]}, "conductivity_over_relaxation_time_by_axis_1e18_per_ohm_m_s": {"best conducting": {"300 K": [0.02, 0.2, 2.0, 19], "600 K": [0.018, 0.18, 1.8, 17], "900 K": [0.016, 0.16, 1.6, 15]}, "second": {"300 K": [0.002, 0.02, 0.18, 0.79], "600 K": [0.001, 0.01, 0.097, 0.71], "900 K": [0.00089, 0.0089, 0.088, 0.84]}, "third": {"300 K": [0.0014, 0.014, 0.13, 0.59], "600 K": [0.00079, 0.0079, 0.076, 0.54], "900 K": [0.00076, 0.0076, 0.075, 0.72]}}, "fermi_level_below_the_valence_band_top_eV": {"300 K": [-0.14, -0.08, -0.02, 0.06], "600 K": [-0.34, -0.22, -0.1, 0.05], "900 K": [-0.55, -0.37, -0.19, 0.01]}, "conductivity_mass_in_electron_masses": {"300 K": [3.6, 3.6, 3.6, 4.1], "600 K": [4.2, 4.2, 4.2, 4.5], "900 K": [4.8, 4.8, 4.8, 5.2]}, "seebeck_mass_in_electron_masses": {"300 K": [4.5, 4.5, 4.5, 3.9], "600 K": [3.5, 3.5, 3.4, 3.0], "900 K": [2.9, 2.9, 2.9, 2.6]}, "highest_power_factor_over_relaxation_time_1e10_W_per_m_K2_s": {"300 K": 9.7, "600 K": 14, "900 K": 17}, "doping_at_that_power_factor_per_cm3": {"300 K": 5e+20, "600 K": 7e+20, "900 K": 9e+20}, "seebeck_coefficient_at_that_power_factor_microvolt_per_K": {"300 K": 168, "600 K": 184, "900 K": 187}, "gap_of_these_bands_eV": 3.25}, "ground_state": {"method": "r²SCAN", "program": "dft", "energy_above_hull_meV_per_atom": 0, "magnetic_order": "none"}, "notes_on_the_results": {"notes": ["The bands are r²SCAN's, corrected by a fit to HSE06's own levels at 40 k-points. Near the edges the fit misses a point that is left out of it by about 3 meV, on average.", "The bands have a gap of 3.25 eV, against a gap of 1.72 eV in r²SCAN with spin–orbit coupling.", "Within 0.3 eV of their top, the valence bands have maxima at the zone-boundary point k = (0, 0.5, 0.5) (one valley), at the zone-boundary point k = (0.5, 0, −0.5) (one valley, 0.21 eV lower) and at the zone-boundary point k = (0.5, 0.5, 0) (one valley, 0.25 eV lower). Here k is in the reciprocal axes of the conventional cell. Valleys with a barrier of under 15 meV between them count as one.", "The values without an axis are for grains of all orientations side by side. In so low a symmetry the axes are the conductivity's principal ones, which are found anew at each doping and temperature. It can conduct under 5% as well along the second and along the third as it does at best, so the coefficient there is of little use."]}, "run_times": {"this_property": ["r²SCAN+SOC single point with band energies, 8 runs (19 atoms, 48 k-points): from 14 s (bands at 10 k-points) to 71 s (bands at 52 k-points) on 16 vCPUs, summing to 5.1 min.", "Gaussian-process model of a hybrid's correction to the bands, 3 runs: 2 to 3 s each on 4 vCPUs (Intel Xeon), summing to 8 s.", "HSE06+SOC single point with band energies, 5 runs (19 atoms, 3×3×3 k-mesh, bands at 6 k-points, light settings): 57 to 71 s each on 32 vCPUs (AMD EPYC), summing to 5.3 min.", "BoltzTraP2, band interpolation and Boltzmann transport (19 atoms, 10 bands, 269 irreducible k-points): 6 s on 4 vCPUs (Intel Xeon).", "BoltzTraP2, band interpolation and search for valleys (19 atoms, 10 bands, 269 irreducible k-points): 4 s on 4 vCPUs (Intel Xeon).", "Together these used 4.2 vCPU-hours."]}}